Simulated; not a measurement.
{"series": "The ions of YI₃₋ₙ(OH)ₙ, in the gas", "what_changes": "the number of I ligands that OH replaces, n", "about": "These values are gathered from the members' own records, and the series may have further members that aren't given here. A pair of members is compared in the methods that have both. The methods disagree on it if two put it in opposite orders, each by more than any stated margin, and it's otherwise too close to tell if one is within that margin. Signs are counted likewise. A percentage is null where the mean size is within the margin. Agreement between methods doesn't show that they're right.", "quantities": [{"quantity": "the vertical ionisation energy, in eV", "methods_and_checks": ["Single points in PySCF, in a triple-zeta basis with diffuse functions (quadruple zeta for CCSD(T)), on ωB97X-D3(BJ) structures, with a shared spin–orbit shift and, unless the value is vertical, zero-point energy. A member may never have been made. The check that follows covers only the members that are marked as within it. On 24 measured vertical ionisation energies of transition metals' compounds (d⁰ and d¹⁰ halides and oxides, metallocenes and two carbonyls), ωB97M-V is off by a mean of 0.22 eV (2.3%), which passes the limit of 5% that was set beforehand, as do its trends."], "members": [{"member": "YI3", "ωB97M-V": 9.64, "PBE0-D3(BJ)": 9.14, "r²SCAN-D4": 8.96, "B2GP-PLYP-D3(BJ)": 9.38, "CCSD(T)": 9.58}, {"member": "YI2(OH)", "ωB97M-V": 9.45, "PBE0-D3(BJ)": 9.04, "r²SCAN-D4": 8.88, "B2GP-PLYP-D3(BJ)": 9.25, "CCSD(T)": 9.45}, {"member": "Y(OH)3", "ωB97M-V": 10.56, "PBE0-D3(BJ)": 9.93, "r²SCAN-D4": 9.5, "B2GP-PLYP-D3(BJ)": 10.36, "CCSD(T)": 10.7}], "agreement": {"margin": 0.05, "all methods": {"on_each_member's_sign": {"agree": 3, "disagree": 0}, "on_each_pair's_order": {"agree": 3, "disagree": 0}}, "PBE0-D3(BJ) against ωB97M-V": {"on_each_member's_sign": {"agree": 3, "disagree": 0}, "on_each_pair's_order": {"agree": 3, "disagree": 0}, "mean_difference": -0.513, "mean_absolute_difference_as_percent_of_the_mean_size": 5.2, "mean_absolute_difference_in_changes_between_members_as_percent_of_their_mean_size": 19.8}, "r²SCAN-D4 against ωB97M-V": {"on_each_member's_sign": {"agree": 3, "disagree": 0}, "on_each_pair's_order": {"agree": 3, "disagree": 0}, "mean_difference": -0.77, "mean_absolute_difference_as_percent_of_the_mean_size": 7.8, "mean_absolute_difference_in_changes_between_members_as_percent_of_their_mean_size": 44.1}, "B2GP-PLYP-D3(BJ) against ωB97M-V": {"on_each_member's_sign": {"agree": 3, "disagree": 0}, "on_each_pair's_order": {"agree": 3, "disagree": 0}, "mean_difference": -0.22, "mean_absolute_difference_as_percent_of_the_mean_size": 2.2, "mean_absolute_difference_in_changes_between_members_as_percent_of_their_mean_size": 5.4}, "CCSD(T) against ωB97M-V": {"on_each_member's_sign": {"agree": 3, "disagree": 0}, "on_each_pair's_order": {"agree": 3, "disagree": 0}, "mean_difference": 0.0267, "mean_absolute_difference_as_percent_of_the_mean_size": 0.7, "mean_absolute_difference_in_changes_between_members_as_percent_of_their_mean_size": 18.0}}}, {"quantity": "the adiabatic ionisation energy, in eV", "methods_and_checks": ["Single points in PySCF, in a triple-zeta basis with diffuse functions (quadruple zeta for CCSD(T)), on ωB97X-D3(BJ) structures, with a shared spin–orbit shift and, unless the value is vertical, zero-point energy. A member may never have been made. Each ion has the lowest form that any start reached. Other isomers weren't searched for, and may lie lower. The check that follows covers only the members that are marked as within it. On 23 measured adiabatic ionisation energies of transition metals' compounds (small oxides, carbonyls, Cp compounds and three monofluorides), ωB97M-V is off by a mean of 0.22 eV (2.9%), which passes the limit of 5% that was set beforehand, as do its trends."], "members": [{"member": "YI3", "ωB97M-V": 9.05, "PBE0-D3(BJ)": 8.86, "r²SCAN-D4": 8.85, "B2GP-PLYP-D3(BJ)": 8.97, "CCSD(T)": 9.11}, {"member": "YI2(OH)", "note": "YI2(OH)⁺ has 1 new I–I contact at a bonding distance (3.20 Å). So this value isn't comparable with an intact ion's.", "ωB97M-V": 8.72, "PBE0-D3(BJ)": 8.56, "r²SCAN-D4": 8.55, "B2GP-PLYP-D3(BJ)": 8.68, "CCSD(T)": 8.82}, {"member": "Y(OH)3", "ωB97M-V": 9.7, "PBE0-D3(BJ)": 9.45, "r²SCAN-D4": 9.26, "B2GP-PLYP-D3(BJ)": 9.78, "CCSD(T)": 9.9}], "agreement": {"margin": 0.05, "all methods": {"on_each_member's_sign": {"agree": 3, "disagree": 0}, "on_each_pair's_order": {"agree": 3, "disagree": 0}}, "PBE0-D3(BJ) against ωB97M-V": {"on_each_member's_sign": {"agree": 3, "disagree": 0}, "on_each_pair's_order": {"agree": 3, "disagree": 0}, "mean_difference": -0.2, "mean_absolute_difference_as_percent_of_the_mean_size": 2.2, "mean_absolute_difference_in_changes_between_members_as_percent_of_their_mean_size": 9.2}, "r²SCAN-D4 against ωB97M-V": {"on_each_member's_sign": {"agree": 3, "disagree": 0}, "on_each_pair's_order": {"agree": 3, "disagree": 0}, "mean_difference": -0.27, "mean_absolute_difference_as_percent_of_the_mean_size": 2.9, "mean_absolute_difference_in_changes_between_members_as_percent_of_their_mean_size": 27.6}, "B2GP-PLYP-D3(BJ) against ωB97M-V": {"on_each_member's_sign": {"agree": 3, "disagree": 0}, "on_each_pair's_order": {"agree": 3, "disagree": 0}, "mean_difference": -0.0133, "mean_absolute_difference_as_percent_of_the_mean_size": 0.7, "mean_absolute_difference_in_changes_between_members_as_percent_of_their_mean_size": 16.3}, "CCSD(T) against ωB97M-V": {"on_each_member's_sign": {"agree": 3, "disagree": 0}, "on_each_pair's_order": {"agree": 3, "disagree": 0}, "mean_difference": 0.12, "mean_absolute_difference_as_percent_of_the_mean_size": 1.3, "mean_absolute_difference_in_changes_between_members_as_percent_of_their_mean_size": 14.3}}}, {"quantity": "the adiabatic electron affinity, in eV", "methods_and_checks": ["Single points in PySCF, in a triple-zeta basis with diffuse functions (quadruple zeta for CCSD(T)), on ωB97X-D3(BJ) structures, with a shared spin–orbit shift and, unless the value is vertical, zero-point energy. A member may never have been made. Each ion has the lowest form that any start reached. Other isomers weren't searched for, and may lie lower. The check that follows covers only the members that are marked as within it. On 36 measured adiabatic electron affinities of transition metals' compounds (mostly oxides and carbonyls, with only two halides), ωB97M-V is off by a mean of 0.20 eV (9.8%), which passes the limit of 12% that was set beforehand, as do its trends."], "members": [{"member": "YI3", "ωB97M-V": 1.86, "PBE0-D3(BJ)": 1.88, "r²SCAN-D4": 1.95, "B2GP-PLYP-D3(BJ)": 1.81, "CCSD(T)": 1.87}, {"member": "YI2(OH)", "ωB97M-V": 1.23, "PBE0-D3(BJ)": 1.31, "r²SCAN-D4": 1.36, "B2GP-PLYP-D3(BJ)": 1.27, "CCSD(T)": 1.34}, {"member": "Y(OH)3", "note": "Y(OH)3⁻ keeps 1 imaginary mode, of up to 72i cm⁻¹, which pushing the atoms that way didn't remove.", "ωB97M-V": 0.21, "PBE0-D3(BJ)": 0.39, "r²SCAN-D4": 0.41, "B2GP-PLYP-D3(BJ)": 0.34, "CCSD(T)": 0.38}], "agreement": {"margin": 0.05, "all methods": {"on_each_member's_sign": {"agree": 3, "disagree": 0}, "on_each_pair's_order": {"agree": 3, "disagree": 0}}, "PBE0-D3(BJ) against ωB97M-V": {"on_each_member's_sign": {"agree": 3, "disagree": 0}, "on_each_pair's_order": {"agree": 3, "disagree": 0}, "mean_difference": 0.0933, "mean_absolute_difference_as_percent_of_the_mean_size": 8.5, "mean_absolute_difference_in_changes_between_members_as_percent_of_their_mean_size": 9.7}, "r²SCAN-D4 against ωB97M-V": {"on_each_member's_sign": {"agree": 3, "disagree": 0}, "on_each_pair's_order": {"agree": 3, "disagree": 0}, "mean_difference": 0.14, "mean_absolute_difference_as_percent_of_the_mean_size": 12.7, "mean_absolute_difference_in_changes_between_members_as_percent_of_their_mean_size": 6.7}, "B2GP-PLYP-D3(BJ) against ωB97M-V": {"on_each_member's_sign": {"agree": 3, "disagree": 0}, "on_each_pair's_order": {"agree": 3, "disagree": 0}, "mean_difference": 0.04, "mean_absolute_difference_as_percent_of_the_mean_size": 6.7, "mean_absolute_difference_in_changes_between_members_as_percent_of_their_mean_size": 10.9}, "CCSD(T) against ωB97M-V": {"on_each_member's_sign": {"agree": 3, "disagree": 0}, "on_each_pair's_order": {"agree": 3, "disagree": 0}, "mean_difference": 0.0967, "mean_absolute_difference_as_percent_of_the_mean_size": 8.8, "mean_absolute_difference_in_changes_between_members_as_percent_of_their_mean_size": 9.7}}}, {"quantity": "the peak of the total cross section for ionisation by electrons, in Å²", "methods_and_checks": ["The binary-encounter-Bethe (BEB) model, on PySCF's Hartree–Fock orbitals with its threshold moved to DFT's ionisation energy, or on G₀W₀'s levels from ωB97X-D3(BJ). Both have core potentials beyond Ne. On 1 measured peak cross section of a transition metal's compound, BEB on Hartree–Fock's levels is off by 0.30 Å² (2.0%), but that is too few to judge."], "members": [{"member": "YI3", "BEB on Hartree–Fock's levels": 19.5, "BEB on G₀W₀'s levels": 21.2}, {"member": "YI2(OH)", "BEB on Hartree–Fock's levels": 16.3, "BEB on G₀W₀'s levels": 17.9}, {"member": "Y(OH)3", "BEB on Hartree–Fock's levels": 9.85, "BEB on G₀W₀'s levels": 11.2}], "agreement": {"BEB on G₀W₀'s levels against BEB on Hartree–Fock's levels": {"on_each_member's_sign": {"agree": 3, "disagree": 0}, "on_each_pair's_order": {"agree": 3, "disagree": 0}, "mean_difference": 1.55, "mean_absolute_difference_as_percent_of_the_mean_size": 10.2, "mean_absolute_difference_in_changes_between_members_as_percent_of_their_mean_size": 3.6}}}, {"quantity": "the mean static electronic polarisability, in Å³", "methods_and_checks": ["ωB97M-V without its VV10 term, in PySCF, with all electrons in x2c-TZVPPall and diffuse functions. The polarisability is the electronic part alone, from the dipole in small static fields. The check that follows covers only the members that are marked as within it. On 16 measured polarisabilities (of hydrides, halides, three metallocenes and OsO4), ωB97M-V is off by a mean of 0.31 Å³ (3.6%), which passes the limit of 6% that was set beforehand, as do its trends."], "members": [{"member": "YI3", "ωB97M-V": 21.9}, {"member": "YI2(OH)", "ωB97M-V": 17.0}, {"member": "Y(OH)3", "ωB97M-V": 7.29}]}]}